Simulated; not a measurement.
{"title": "Selective deposition: a molecule's loss from a full layer of EtSH [ethanethiol] on bare Cu(111), by H₂ [hydrogen]", "notation": "A star marks what is bound to the surface. Where an atom or a bond is called the face's, it may be the layer's.", "scope": "Only a few sorts of loss were searched, and “the by-product” is whatever leaves the layer. The co-reactant has to react within the layer. Any that splits elsewhere on the metal and diffuses in is left out. No other isomer of what leaves was searched.", "series": [{"series": "Selective deposition: a molecule's loss from a layer of EtSH [ethanethiol] on each surface, by H₂ [hydrogen]", "what_changes": "the surface"}, {"series": "Selective deposition: a molecule's loss from a layer of each inhibitor on bare Cu(111), by H₂ [hydrogen]", "what_changes": "the inhibitor"}, {"series": "Selective deposition: a molecule's loss from a layer of EtSH [ethanethiol] on bare Cu(111), by each co-reactant", "what_changes": "the co-reactant"}], "method": {"slab": "The slab was cut from the bulk crystal, with 4 atomic layers. The lowest 2 are held at the bulk's places. Its pattern was then repeated in a wider cell. It carries a layer of C₂H₅S from EtSH, held by S–Cu bonds (EtSH → C₂H₅S* + ½ H₂), with 9 in the cell, or 6.1 per nm². Learned potentials proposed that packing, and it's full by our own criterion. For each sort of loss up to three molecules were tried, from the half that the potential finds better held (or the nearest pairs, for a disulfide), and the easiest is given. A weaker one may go sooner, and the last ones later. For this record DFT relaxed all but the 54 held atoms of the slab's 180 (Cu₁₀₈C₁₈H₄₅S₉), in a periodic cell of 13.08 by 13.08 Å at 120° (1.48 nm²) that is 27.5 Å high.", "dft": "Plane-wave PAW DFT, with a cutoff of 510 eV (around which the plane waves fade out), a 2×2 mesh of k-points shifted from Γ by 0.5 and 0.5 of a step, Gaussian smearing of 0.2 eV and a dipole correction. Each gas is one molecule in a box, at the same cutoff. Structures were converged on r²SCAN+rVV10's own forces, to 0.03 eV/Å unless a doubt says otherwise, by our optimiser, in which a learned potential only chooses the next point. Each energy is then a single point with a search for lower electronic states, magnetic ones included. The values in optB88-vdW, rev-vdW-DF2 and RPBE are such single points on r²SCAN+rVV10's structures, and not those methods' own minima or saddles. RPBE has no dispersion term, so can put a state that dispersion binds, as it does a large adsorbed molecule, far too high.", "search_for_poses": "The bound state is the lowest unreacted one that the searches for reactions met, so only places near the reacting sites were tried.", "search_for_reactions": "The sorts of reaction were chosen by rule, from the molecule's groups and the face's sites. Each was searched with the potential PET-MAD (PET-MAD-S 1.6, learned from r²SCAN without spin), with D3(BJ) added, from many docked starts at a few sites of each kind, by climbing from half-made bonds and by driving them. DFT followed the likeliest paths of the likeliest sorts, going by their tops and by how firmly their products are held. A product is its own path's, and a lower one may lie at another site. A saddle has a negative curvature in DFT, and was followed down on both sides. No barrier was searched for between the gas, the bound state and a path's own start. A lower path, or another reaction altogether, may exist.", "warnings": "The optimiser's points go through the program's interface for dynamics, which can warn of a trajectory's energy whenever the search jumps to an unrelated structure. A real change of electronic state at a given structure shows against its single point, and is then listed as a doubt.", "states": "All of these are r²SCAN+rVV10's, unless a key names another method. An atom's number is its place in the cell, and a bonded neighbour is any atom within about 1.3 times the sum of the covalent radii, which at a saddle can be a mere contact. Energies count from the surface before the step, with any arriving gas far away. An imaginary wavenumber is from DFT's curvature along a direction that the optimiser's model gave, so its size is a lower limit. Where a molecule has no bound empty level, its LUMO is a state of its box. The dipole is the whole cell's, and is positive where its positive end is on top. Lists of vibrations hold the other atoms still, and so can give a smaller imaginary one. Positions are those of the molecule and the atoms that hold it, with the vacuum along +z."}, "known_errors": ["This method's transition states missed our check against measurements: r²SCAN+rVV10 put 18 of 19, mostly of small molecules on silicon and metals, lower against the gas than experiments do, and was off by 0.38 eV on average (76% of their mean size, or 3.7 decades in a rate at 250 °C), and rev-vdW-DF2 by 0.30 eV (59%). A second check judged r²SCAN+rVV10's mean errors by pass marks that we fixed beforehand. Its measurements are mostly of small molecules, and its desorptions mostly of weakly bound ones, near 200 K. The 55 free-energy barriers to desorption from metals were 22% off, mostly too high, which passes, but is no better than guessing one value for all (rev-vdW-DF2 was 30% off, mostly too low, and misses). Without Au and Ag r²SCAN+rVV10's error is 32%, which would miss. The 31 on bare oxides and graphite were 18% off, which passes (rev-vdW-DF2 was 29% off, and misses). The 20 prefactors of desorption were 1.5 decades off, mostly too high, which only just passes, but is no better than guessing one value for all. The 16 free-energy barriers to a first reaction on metals were 26% off, mostly too low, which misses (rev-vdW-DF2 was 26% off, mostly too low, and misses). The 14 free-energy barriers to a layer's decomposition on metals were 51% off, mostly too high, which misses, and is no better than guessing one value for all (rev-vdW-DF2 was 50% off, and misses). The worst was four times too high, in a perfect layer that left its fragments no free site, and 3 more layers gave no value. The 10 chances that a precursor reacts at a collision were 4.2 decades off, too high in 8, which misses, and is no better than guessing one value for all (rev-vdW-DF2 was 4.0 decades off, too high in 8, and misses). About half of those references are our estimates from the dose that saturates a face, whereas the calculation is for its best site. The 12 chances that H₂ or CH₄ reacts at a collision with a metal were 1.6 decades off, too high in 12, which passes (rev-vdW-DF2 was 1.0 decades off, too high in 10, and passes). The 43 full layers' densities were 27% off, which misses. On metals the outcome was right for 42 of 43 molecules that react on heating, and 18 of 27 that leave whole, which misses. Another 5 of its slowest cases hadn't ended. No rate was checked for a precursor of Mo, Ru or Hf, on a native oxide, or for any precursor on a layer.", "Outside the rates, energies are electronic ones, extrapolated to no smearing, with no zero-point, thermal or entropy terms and no spin–orbit coupling. They hold for this slab and coverage, and the slab's size wasn't varied for this case.", "The layer is one small, perfect patch, and its neighbours' rearranging adds noise to every energy. A molecule beside a gap, a step or an earlier loss may go much sooner. One that has made further bonds to the face or to its neighbours, which this layer leaves out, may go much later.", "These are calculated steps on ideal slabs, and no forecast of whether or where a film grows, even where the methods agree. A rule that we built on such steps called 22 of 50 published cases of selective deposition rightly (44%), where always saying “no selectivity” gets 25."], "binding": {"value": {"quantity": "adsorption energy, which is negative where it binds. With its sign turned it's the barrier to desorption, if none lies in the way of adsorption", "eV": {"r²SCAN+rVV10": -0.03, "optB88-vdW": -0.05, "rev-vdW-DF2": -0.04, "RPBE": 0.01}, "agreement": "The slab's 3 methods with dispersion agree on the sign, and span 0.02 eV."}, "held_by": "no bond or hydrogen bond, going by distances", "shortest_distances_Å": {"its H to the face's C": 3.11}, "states": {"the surface alone": {"bonded_neighbours_Å": {"C157": "H161 1.09, H160 1.09, H162 1.09, C158 1.52", "H161": "C157 1.09"}, "bader_charges_e": {"C157": 0.04, "H161": -0.01}, "work_function_eV": 3.16, "dipole_e_Å": 1.45}, "the free molecule": {"bonded_neighbours_Å": {"H181": "H182 0.74"}, "bader_charges_e": {"H181": 0.0}, "homo_lumo_gap_eV": {"r²SCAN+rVV10": 10.91}}, "the bound molecule": {"bonded_neighbours_Å": {"C157": "H161 1.09, H160 1.09, H162 1.10, C158 1.52", "H161": "C157 1.09", "H181": "H182 0.74"}, "bader_charges_e": {"C157": 0.04, "H161": 0.0, "H181": 0.0, "sum over the atoms from the gas": 0.0}, "work_function_eV": 3.17, "dipole_e_Å": 1.45}}, "vibrations": {"method": "r²SCAN+rVV10, harmonic, with imaginary wavenumbers written as negative", "moving_atoms": "H2", "zero_point_energy_less_the_reactants_eV": 0.02, "wavenumbers_per_cm": [4413, 119, 88, 75, 41, -26]}, "positions_Å": "C157 10.74 5.58 16.63; C158 11.13 5.01 15.28; H160 11.30 6.49 16.85; H161 9.68 5.82 16.66; H162 10.95 4.85 17.42; H181 9.50 6.68 19.26; H182 8.92 7.09 19.47"}, "reactions": [{"sort": "the group's replacement by the co-reactant", "equation": "C₂H₅S* + H₂ → EtSH + H*", "reacting_bonds": {"where_the_path's_search_began": "at a Cu atom bonded to nine Cu and one S, for the third molecule that was tried", "bonds_to_form": ["H182–S127"], "bonds_to_break": ["H181–H182"], "pairs_that_the_search_drew_together": ["H181–Cu102"], "bonds_free_to_break_or_stay": ["S127–Cu102", "S127–Cu105", "S127–Cu106"]}, "outcome": "One saddle was found on the path.", "doubts": ["Some of these results are doubtful; see the notes after them."], "values": [{"quantity": "barrier, from the bound molecule to the highest saddle", "eV": {"r²SCAN+rVV10": 1.01, "optB88-vdW": 1.09, "rev-vdW-DF2": 1.03, "RPBE": 1.28}, "agreement": "The slab's 3 methods with dispersion span 0.08 eV, or 8% of r²SCAN+rVV10's value."}, {"quantity": "energy of the highest saddle, from the reactants apart", "eV": {"r²SCAN+rVV10": 0.98, "optB88-vdW": 1.04, "rev-vdW-DF2": 1.0, "RPBE": 1.28}, "agreement": "The slab's 3 methods with dispersion agree on the sign, and span 0.06 eV, or 6% of r²SCAN+rVV10's value. RPBE, without dispersion, has the same sign as r²SCAN+rVV10."}, {"quantity": "reaction energy with all the products on the surface, from the reactants apart", "eV": {"r²SCAN+rVV10": 0.48, "optB88-vdW": 0.48, "rev-vdW-DF2": 0.48, "RPBE": 0.7}, "agreement": "The slab's 3 methods with dispersion agree on the sign, and span 0.00 eV, or 0% of r²SCAN+rVV10's value. RPBE, without dispersion, has the same sign as r²SCAN+rVV10."}, {"quantity": "reaction energy with the by-product in the gas, from the reactants apart", "eV": {"r²SCAN+rVV10": 1.19, "optB88-vdW": 1.14, "rev-vdW-DF2": 1.07, "RPBE": 0.18}, "agreement": "The slab's 3 methods with dispersion agree on the sign, and span 0.12 eV, or 10% of r²SCAN+rVV10's value. RPBE, without dispersion, has the same sign as r²SCAN+rVV10."}, {"quantity": "desorption energy of the by-product, which includes the surface's relaxation afterwards, with no barrier searched for", "eV": {"r²SCAN+rVV10": 0.71, "optB88-vdW": 0.66, "rev-vdW-DF2": 0.59, "RPBE": -0.52}, "agreement": "The slab's 3 methods with dispersion agree on the sign, and span 0.12 eV, or 17% of r²SCAN+rVV10's value. RPBE, without dispersion, has the opposite sign to r²SCAN+rVV10."}], "states": [{"state": "the path's start", "is": "a minimum", "energy_eV": 0.58, "lengths_Å": {"H182–S127": 2.66, "H181–H182": 0.77, "H181–Cu102": 1.94, "S127–Cu102": 3.12, "S127–Cu105": 2.35, "S127–Cu106": 2.26}, "other_bonds_since_the_reactants": "Cu107–S127 formed"}, {"state": "the saddle", "is": "a saddle", "energy_eV": 0.98, "lengths_Å": {"H182–S127": 1.7, "H181–H182": 1.06, "H181–Cu102": 1.66, "S127–Cu102": 2.85, "S127–Cu105": 2.66, "S127–Cu106": 2.31}, "angles_deg": {"H181–H182–S127": 166, "Cu102–S127–H182": 38, "Cu105–S127–H182": 89, "Cu106–S127–H182": 87}, "imaginary_wavenumber_per_cm": 974, "bonded_neighbours_Å": {"Cu102": "H181 1.66, H182 1.83, 9 Cu at 2.45 to 2.56", "Cu105": "9 Cu at 2.44 to 2.55, S127 2.66", "Cu106": "S127 2.31, 9 Cu at 2.46 to 2.56", "S127": "H182 1.70, C126 1.84, Cu106 2.31, Cu105 2.66", "H181": "Cu102 1.66", "H182": "S127 1.70, Cu102 1.83"}, "bader_charges_e": {"Cu102": 0.13, "Cu105": 0.06, "Cu106": 0.11, "S127": -0.35, "H181": -0.24, "H182": 0.13}, "work_function_eV": 3.14, "dipole_e_Å": 1.47}, {"state": "the path's end", "is": "a minimum", "energy_eV": 0.48, "lengths_Å": {"H182–S127": 1.35, "H181–H182": 2.34, "H181–Cu102": 1.66, "S127–Cu102": 3.21, "S127–Cu105": 3.01, "S127–Cu106": 2.44}, "bonded_neighbours_Å": {"Cu102": "H181 1.66, 9 Cu at 2.46 to 2.53", "Cu105": "9 Cu at 2.43 to 2.51", "Cu106": "S127 2.44, 9 Cu at 2.46 to 2.58", "S127": "H182 1.35, C126 1.83, Cu106 2.44", "H181": "Cu102 1.66, Cu98 1.70, Cu103 1.75", "H182": "S127 1.35"}, "bader_charges_e": {"Cu102": 0.1, "Cu105": 0.0, "Cu106": 0.1, "S127": -0.02, "H181": -0.31, "H182": -0.01}, "work_function_eV": 3.06, "dipole_e_Å": 1.54, "other_bonds_since_the_reactants": "Cu98–H181 and Cu103–H181 formed"}, {"state": "the surface after the step", "is": "a minimum", "lengths_Å": {"H181–Cu102": 1.67}, "bonded_neighbours_Å": {"Cu102": "H181 1.67, 9 Cu at 2.47 to 2.53", "Cu105": "9 Cu at 2.45 to 2.51", "Cu106": "9 Cu at 2.45 to 2.57, S143 2.70", "H181": "Cu102 1.67, Cu103 1.71, Cu98 1.76"}, "bader_charges_e": {"Cu102": 0.1, "Cu105": 0.06, "Cu106": 0.06, "H181": -0.3}, "work_function_eV": 3.41, "dipole_e_Å": 1.25, "other_bonds_since_the_reactants": "Cu98–H181, Cu103–H181 and Cu106–S143 formed, and Cu84–S119 and Cu95–S143 parted"}, {"state": "the leaving gas", "is": "a molecule of C₂H₆S", "lengths_Å": {"H182–S127": 1.34}, "bonded_neighbours_Å": {"S127": "H182 1.34, C126 1.82", "H182": "S127 1.34"}, "bader_charges_e": {"S127": 0.0, "H182": -0.06}, "homo_lumo_gap_eV": {"r²SCAN+rVV10": 5.4}}], "vibrations_at_its_top": {"method": "r²SCAN+rVV10, harmonic, with imaginary wavenumbers written as negative", "moving_atoms": "C2H7S", "zero_point_energy_less_the_reactants_eV": 0.02, "wavenumbers_per_cm": [3103, 3077, 3071, 3032, 2999, 1498, 1482, 1475, 1442, 1387, 1255, 1245, 1148, 1058, 1021, 968, 918, 819, 755, 618, 398, 339, 262, 156, 136, 117, 99, 66, 55, -983]}, "positions_Å": {"the saddle": "Cu102 2.91 10.13 12.08; Cu105 2.90 7.59 12.08; Cu106 5.09 8.81 12.20; C125 4.15 9.47 16.88; C126 5.02 9.27 15.66; S127 4.02 8.65 14.24; H128 3.37 10.22 16.70; H129 3.65 8.54 17.17; H130 4.75 9.81 17.73; H131 5.49 10.20 15.33; H132 5.81 8.54 15.82; H181 3.02 11.07 13.45; H182 3.29 10.14 13.87", "the surface after the step": "Cu98 2.92 12.58 12.21; Cu102 2.91 10.06 12.12; Cu103 5.05 11.30 12.14; Cu105 2.90 7.58 12.09; Cu106 5.05 8.82 12.09; H181 3.63 11.22 13.09"}, "notes_on_the_results": {"doubts": ["The path's start lies 0.60 eV above the adsorbed complex. No path up to it was converged, so a higher saddle may lie there."]}}], "rates": {"about": "Rates are by transition-state theory, from each named method's energies on r²SCAN+rVV10's structures, with a value for each temperature. The spread is the range of the methods' logarithms. rev-vdW-DF2 and optB88-vdW are close kin, so their agreement shows little. Gases are ideal, with their translation, rigid rotation, symmetry number and spin. Calculated vibrations are r²SCAN+rVV10's harmonic ones, of the whole molecule and of the surface's light atoms that it engages. A small imaginary one counts as real, and any under 50 cm⁻¹ is raised to that. Every site is taken to cover 0.2 nm², to match the calculated one, to ignore its neighbours and to trap each molecule that strikes it while it's empty. Desorption follows from that by detailed balance. “At once” marks a constant over kT/h, about 10¹³ s⁻¹, where this theory fails and no spread is given. A reaction's rate is how fast an unreacted site is converted for good, if that were its only reaction. A layer's group that leaves as a molecule counts as lost only once it's in the gas. The rate includes the wait for a molecule, so it can't exceed the collisions, and methods that all reach that limit may still differ on the barrier. Tunnelling, other conformers and a weakly bound molecule's free gliding are left out, so the spread isn't the whole error. These are single steps on an ideal face, and not rates of growth.", "celsius": [150, 250, 350, 450], "gas_pressure_Pa": 10, "log10_collisions_with_a_site_per_second": [5.3, 5.2, 5.2, 5.1], "the_whole_molecule": {"vibrations": "calculated", "entropy_of_adsorption_J_per_mol_K_at_250_C_and_1_bar": -38, "desorption": {"log10_prefactor_per_second_at_250_C": 11.0, "log10_rate_constant_per_second": {"r²SCAN+rVV10": [11.7, 11.6, 11.5, 11.4], "rev-vdW-DF2": [11.6, 11.5, 11.4, 11.3], "optB88-vdW": [11.4, 11.3, 11.3, 11.2], "spread": [0.3, 0.3, 0.2, 0.2]}}, "log10_share_of_sites_taken_if_it_did_not_react": {"r²SCAN+rVV10": [-6.4, -6.4, -6.3, -6.2], "rev-vdW-DF2": [-6.3, -6.3, -6.2, -6.2], "optB88-vdW": [-6.1, -6.1, -6.1, -6.0], "spread": [0.3, 0.3, 0.2, 0.2]}}, "reactions": [{"equation": "C₂H₅S* + H₂ → EtSH + H*", "vibrations": "calculated", "over_its_transition_state_from_the_bound_molecule": {"log10_prefactor_per_second_at_250_C": 8.9, "arrhenius_activation_energy_eV_at_250_C": {"r²SCAN+rVV10": 0.91, "rev-vdW-DF2": 0.93, "optB88-vdW": 0.99}, "log10_rate_constant_per_second": {"r²SCAN+rVV10": [-1.9, 0.1, 1.5, 2.5], "rev-vdW-DF2": [-2.3, -0.1, 1.3, 2.4], "optB88-vdW": [-2.9, -0.7, 0.8, 1.9], "spread": [1.0, 0.8, 0.7, 0.6]}}, "log10_reverse_rate_constant_per_second": {"r²SCAN+rVV10": [8.4, 9.3, 9.9, 10.4], "rev-vdW-DF2": [8.2, 9.1, 9.8, 10.2], "optB88-vdW": [7.6, 8.7, 9.4, 9.9], "spread": [0.8, 0.6, 0.5, 0.5]}, "desorption_of_its_by_product": {"log10_prefactor_per_second_at_250_C": 16.7, "arrhenius_activation_energy_eV_at_250_C": {"r²SCAN+rVV10": 0.6, "rev-vdW-DF2": 0.48, "optB88-vdW": 0.56}, "log10_rate_constant_per_second": {"r²SCAN+rVV10": [9.5, 10.9, 11.8, 12.4], "rev-vdW-DF2": [10.9, 12.1, 12.8, "at once"], "optB88-vdW": [10.0, 11.3, 12.1, 12.7], "spread": [1.4, 1.2, 1.0, null]}}, "log10_chance_that_a_colliding_molecule_reacts_before_it_leaves": {"r²SCAN+rVV10": [-13.7, -11.4, -9.9, -8.8], "rev-vdW-DF2": [-13.8, -11.6, -10.1, -8.9], "optB88-vdW": [-14.3, -12.0, -10.4, -9.2], "spread": [0.6, 0.6, 0.5, 0.4]}, "log10_rate_per_site_per_second": {"r²SCAN+rVV10": [-8.4, -6.2, -4.8, -3.7], "rev-vdW-DF2": [-8.6, -6.4, -4.9, -3.8], "optB88-vdW": [-9.1, -6.8, -5.2, -4.1], "spread": [0.7, 0.6, 0.4, 0.4]}}]}, "run_times": ["r²SCAN+rVV10 relaxation, with the learned potential PET-MAD choosing the steps, 6 runs (173 to 182 atoms): 214 to 1,627 s each on 16 vCPUs (AMD EPYC, Intel Xeon).", "r²SCAN+rVV10 single point, with a search for lower electronic states, 9 runs (173 to 182 atoms): 804 to 2,686 s each on 16 vCPUs (AMD EPYC, Intel Xeon).", "r²SCAN+rVV10 relaxation of a molecule in the DFT code, with the learned potential PET-MAD choosing the steps, 2 runs (2 to 9 atoms): 15 to 32 s each on 8 vCPUs (AMD EPYC, Intel Xeon).", "r²SCAN+rVV10 single point of a molecule in the DFT code, with a search for lower electronic states, 2 runs (2 to 9 atoms): 15 to 33 s each on 8 vCPUs (AMD EPYC, Intel Xeon).", "search for the step's paths with the learned potential PET-MAD and D3(BJ) (182 atoms): 1,793 s on 32 vCPUs (Intel Xeon).", "r²SCAN+rVV10 search for saddles and their ends in the DFT code, with the learned potential PET-MAD choosing the steps (182 atoms): 2,850 s on 16 vCPUs (AMD EPYC).", "anneals by molecular dynamics, and relaxations with a learned potential, and not DFT (173 atoms): 30 s on one shared H100.", "rev-vdW-DF2 single point of a molecule in the DFT code, with a search for lower electronic states, 2 runs (2 to 9 atoms): 9 to 19 s each on 8 vCPUs (AMD EPYC).", "optB88-vdW single point of a molecule in the DFT code, with a search for lower electronic states, 2 runs (2 to 9 atoms): 10 to 18 s each on 8 vCPUs (AMD EPYC).", "RPBE single point of a molecule in the DFT code, with a search for lower electronic states, 2 runs (2 to 9 atoms): 5 to 11 s each on 8 vCPUs (AMD EPYC).", "rev-vdW-DF2 single point, with a search for lower electronic states (180 atoms): 514 s on 16 vCPUs (AMD EPYC).", "optB88-vdW single point, with a search for lower electronic states (180 atoms): 604 s on 16 vCPUs (AMD EPYC).", "RPBE single point, with a search for lower electronic states (180 atoms): 532 s on 16 vCPUs (AMD EPYC).", "rev-vdW-DF2 single points on 4 structures in the DFT code, with a search for lower electronic states (182 atoms): 2,515 s on 16 vCPUs (AMD EPYC).", "optB88-vdW single points on 4 structures in the DFT code, with a search for lower electronic states (182 atoms): 2,072 s on 16 vCPUs (AMD EPYC).", "RPBE single points on 4 structures in the DFT code, with a search for lower electronic states (182 atoms): 2,517 s on 16 vCPUs (AMD EPYC).", "r²SCAN+rVV10 force constants by finite differences in the DFT code, 5 runs (173 to 182 atoms): 290 to 2,669 s each on 16 vCPUs (AMD EPYC).", "r²SCAN+rVV10 force constants by finite differences in the DFT code, 2 runs (2 to 9 atoms): 29 to 168 s each on 8 vCPUs (AMD EPYC)."]}